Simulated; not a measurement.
{"formula": "MgMoPd6", "space_group": "P4/mmm", "property": "relaxed structure and formation energy", "method": {"name": "r²SCAN", "program": "dft", "known_error": "On alloys and other crystals with few anions or none in our tests, it missed measured formation enthalpies by 0.05 eV per atom and volumes by 1.5% on average. Its competing phases and elements may have used one too. Put on one zero, their energies agreed within 0.13 meV per atom in nine of ten, but about one magnetic run in fifty ended in another state."}, "notes": ["A learned potential took the relaxation's first steps, and DFT finished it. No distortion of lower symmetry was looked for, except any that an order of spins or orbitals brings, so the crystal may be unstable against one.", "The hull is built from a list of measured and predicted phases of these elements, in the same method. Most of those were relaxed by a learned potential and then loosely by DFT, which in a few left the potential's cell as it was.", "In our tests the cohesive energies of 22 transition metals missed by 0.4 eV per atom on average, and a compound carries its elements' errors in proportion.", "The states at the Fermi level are averaged over about 0.1 eV.", "A label such as Pd1 counts that element's sites, in the structure's order.", "The formation energy is relative to hcp Mg, bcc Mo and fcc Pd (ferromagnetic in r²SCAN, unlike the real metal; the moments lower that metal by about 10 meV per Pd atom)."], "caution": "Some of these results are doubtful; see the notes after them.", "structure": {"cell": {"a": 3.909, "c": 7.854}, "sites": [["Mg", "1a", 0, 0, 0], ["Mo", "1b", 0, 0, 0.5], ["Pd", "1c", 0.5, 0.5, 0], ["Pd", "1d", 0.5, 0.5, 0.5], ["Pd", "4i", 0, 0.5, 0.2587]], "relaxed_in": "r²SCAN", "before_relaxation": {"source": "a calculated one from the Alexandria database", "space_group": "P4/mmm", "cell": {"a": 3.944, "c": 7.927}, "sites": [["Mg", "1a", 0, 0, 0], ["Mo", "1b", 0, 0, 0.5], ["Pd", "1c", 0.5, 0.5, 0], ["Pd", "1d", 0.5, 0.5, 0.5], ["Pd", "4i", 0, 0.5, 0.2589]]}}, "values": {"formation_energy_eV_per_atom": -0.29, "energy_above_hull_meV_per_atom": 5, "cohesive_energy_eV_per_atom": 4.28, "band_gap_eV": 0.0, "states_at_fermi_level_per_eV_per_atom": 0.34, "unenhanced_sommerfeld_coefficient_mJ_per_K2_per_mol_of_atoms": 0.8, "density_g_per_cm3": 10.5, "volume_Å3_per_atom": 15.0, "magnetic_order": "antiferromagnetic", "kind_of_order_is_decided_in_this_method": false, "net_moment_μB_per_formula_unit": 0.0, "dimensions_of_bonding": 3, "is_polar": false, "nearest_neighbours_Å": {"Mo–Pd": 2.72, "Pd–Pd": 2.72, "Mg–Pd": 2.76}, "neighbours": {"Mg": "12 Pd (4 at 2.76 and 8 at 2.82 Å) [cuboctahedron]", "Mo": "12 Pd (8 at 2.72 and 4 at 2.76 Å) [cuboctahedron]", "Pd1": "4 Mg at 2.76 Å and 8 Pd at 2.82 Å [cuboctahedron]", "Pd2": "8 Pd at 2.72 Å and 4 Mo at 2.76 Å [cuboctahedron]", "Pd3": "2 Mo at 2.72 Å, 8 Pd (2 at 2.72, 4 at 2.76 and 2 at 2.82 Å) and 2 Mg at 2.82 Å [cuboctahedron]"}, "shortest_distances_of_other_pairs_Å": {"Mg–Mg": 3.91, "Mo–Mo": 3.91, "Mg–Mo": 3.93}, "lowest_mixture_of_other_formulas": [{"formula": "MgPd3", "space_group": "I4/mmm", "share_of_atoms": 0.5, "formation_energy_eV_per_atom": -0.471, "structure_is_from": "the Materials Project"}, {"formula": "MoPd2", "space_group": "Immm", "share_of_atoms": 0.312, "formation_energy_eV_per_atom": -0.079, "structure_is_from": "the Materials Project"}, {"formula": "MoPd8", "space_group": "I4/mmm", "share_of_atoms": 0.188, "formation_energy_eV_per_atom": -0.092, "structure_is_from": "Alexandria"}], "energy_above_that_mixture_meV_per_atom": -12}, "notes_on_the_results": {"notes": ["The crystal lies 5 meV per atom above another structure of this formula, one built by analogy with a form of MgPd₆Sb, in space group P4/mmm too but with its atoms arranged differently. That structure has a formation energy of −0.295 eV per atom and 14.9 Å³ per atom, and is listed with 8 atoms in its primitive cell. On its own mesh of k-points, that structure's gap is zero in r²SCAN.", "The relaxed crystal is itself among the listed phases, one from Alexandria.", "The magnetic order is undecided, since the lowest states are too close to rank with confidence. DFT often gives a metal weak moments that the real one lacks, so this one's may not be real."]}, "run_times": {"relaxation_and_ground_state": ["The learned potential PET-MAD, first guess at the structure, which DFT may not use (8 atoms): 12 s on 4 vCPUs (Intel Xeon).", "r²SCAN single point, 11 runs: from 9 s (8 atoms, 64 k-points, spin-polarised) to 45 s (16 atoms, 196 k-points, spin-polarised, light settings) on 4 vCPUs, summing to 4.2 min.", "r²SCAN single point (16 atoms, 392 k-points, spin-polarised): 25 s on 16 vCPUs (AMD EPYC).", "r²SCAN relaxation (8 atoms, 294 k-points, spin-polarised, 5 steps): 12 s on 16 vCPUs (AMD EPYC).", "r²SCAN single point, 2 runs (16 atoms, spin-polarised, light settings): 33 s (192 k-points) and 34 s (150 k-points) on 16 vCPUs.", "r²SCAN single point with band energies (16 atoms, 392 k-points, bands at 111 k-points, spin-polarised): 38 s on 16 vCPUs (AMD EPYC).", "Together these used 55 vCPU-minutes."]}}